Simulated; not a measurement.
{"formula": "C15H15F2N3O4S", "space_group": "P-1", "property": "band gap", "method": {"name": "HSE06, without phonons or spin–orbit coupling, but for the values that name the coupling", "program": "dft", "known_error": ""}, "notes": ["HSE06's band edges were sought on its k-mesh, at points where the ground state's bands lie at or near their edges, and where its own levels pointed to a narrower gap. So a place that symmetry doesn't fix is usually taken from those bands, and is only rough.", "Coordinates of k are in the reciprocal axes of the conventional cell."], "structure": {"cell": {"a": 8.926, "b": 9.444, "c": 10.515, "alpha": 69.98, "beta": 79.38, "gamma": 69.26}, "sites": [["C", "2i", 0.0875, 0.2443, 0.4813], ["C", "2i", 0.1051, 0.8046, 0.1377], ["C", "2i", 0.1049, 0.3216, 0.3445], ["C", "2i", 0.1312, 0.0809, 0.5361], ["C", "2i", 0.1708, 0.2303, 0.255], ["C", "2i", 0.1926, 0.9967, 0.4435], ["C", "2i", 0.2145, 0.0646, 0.3054], ["C", "2i", 0.2297, 0.2514, 0.0118], ["C", "2i", 0.2834, 0.4847, 0.6545], ["C", "2i", 0.2964, 0.3453, 0.7644], ["C", "2i", 0.3307, 0.4773, 0.5243], ["C", "2i", 0.3624, 0.1966, 0.7406], ["C", "2i", 0.3883, 0.7446, 0.9889], ["C", "2i", 0.396, 0.3289, 0.5028], ["C", "2i", 0.4128, 0.1894, 0.6101], ["H", "2i", 0.022, 0.1842, 0.8516], ["H", "2i", 0.0698, 0.45, 0.3087], ["H", "2i", 0.1171, 0.023, 0.6438], ["H", "2i", 0.1202, 0.9116, 0.1439], ["H", "2i", 0.1723, 0.6983, 0.2124], ["H", "2i", 0.179, 0.4301, 0.0957], ["H", "2i", 0.2183, 0.4788, 0.8955], ["H", "2i", 0.2342, 0.5988, 0.6735], ["H", "2i", 0.2683, -0.009, 0.2398], ["H", "2i", 0.3193, 0.5841, 0.4396], ["H", "2i", 0.374, 0.089, 0.824], ["H", "2i", 0.4008, 0.8459, 0.0087], ["H", "2i", 0.4271, 0.6362, 0.0726], ["H", "2i", 0.4525, 0.7307, 0.893], ["H", "2i", 0.4637, 0.0758, 0.5909], ["O", "2i", 0.1584, 0.6341, 0.9731], ["O", "2i", 0.2452, 0.1141, 0.0208], ["O", "2i", 0.4201, 0.4446, 0.2722], ["O", "2i", 0.4843, 0.8116, 0.6494], ["N", "2i", 0.1952, 0.3114, 0.1192], ["N", "2i", 0.2448, 0.366, 0.8905], ["N", "2i", 0.447, 0.3198, 0.3676], ["S", "2i", 0.1794, 0.7872, 0.9717], ["F", "2i", 0.025, 0.3326, 0.5667], ["F", "2i", 0.2341, 0.837, 0.4906]], "relaxed_in": "r²SCAN+rVV10", "starting_structure": "a measured one from the Crystallography Open Database"}, "values": {"band_gap_eV": 2.91, "gap_type": "indirect, but nearly direct", "valence_top_at": "near k = (0.14, −0.35, 0.19)", "conduction_bottom_at": "Γ", "least_direct_gap_eV": 2.93, "least_direct_gap_at": "zone-boundary point k = (0, 0.5, 0)", "band_gap_with_spin_orbit_eV": 2.91}, "ground_state": {"method": "r²SCAN+rVV10", "program": "dft", "energy_above_hull_meV_per_atom": 330, "band_gap_eV": 2.16, "magnetic_order": "none"}, "notes_on_the_results": {"notes": ["Spin–orbit coupling doesn't change the gap in r²SCAN on this structure, and so is taken not to change HSE06's."]}, "run_times": {"this_property": ["HSE06 single point with band energies (80 atoms, 12 k-points, bands at 7 k-points): 31 s on 32 vCPUs (AMD EPYC).", "r²SCAN single point, 2 runs (80 atoms): 9 s (12 k-points) and 43 s (60 k-points) on 16 vCPUs (Intel Xeon).", "r²SCAN single point with band energies, 2 runs (80 atoms, 12 k-points): 11 s (bands at 30 k-points) and 22 s (bands at 69 k-points) on 16 vCPUs (AMD EPYC).", "r²SCAN+SOC single point with band energies (80 atoms, 12 k-points, with a search for the band edges over many further k-points): 23 s on 16 vCPUs (AMD EPYC).", "Together these used 45 vCPU-minutes.", "Of these, the runs added for a study of the band edges with spin–orbit coupling (methods run: r²SCAN, r²SCAN+SOC) used 29 vCPU-minutes.", "A calculation may also rest on runs that weren't added for it."]}}